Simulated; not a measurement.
{"formula": "LiSc3S4", "space_group": "Cmmm", "property": "relaxed structure and formation energy", "method": {"name": "r²SCAN", "program": "dft", "known_error": "On compounds other than oxides and halides in our tests, it missed measured formation enthalpies by 0.06 eV per atom and volumes by 1.6% on average. Its competing phases and elements may have used any of our builds. Put on one zero, their energies agreed within 0.13 meV per atom in nine of ten, but about one magnetic run in fifty ended in another state."}, "notes": ["A learned potential took the relaxation's first steps, and DFT finished it. No distortion of lower symmetry was looked for, except any that an order of spins or orbitals brings, so the crystal may be unstable against one.", "The hull is built from a list of measured and predicted phases of these elements, in the same method. Most of those were relaxed by a learned potential and then loosely by DFT, which in a few left the potential's cell as it was.", "In our tests the cohesive energies of 22 transition metals missed by 0.4 eV per atom on average, and a compound carries its elements' errors in proportion.", "The states at the Fermi level are averaged over about 0.1 eV.", "A label such as Sc1 counts that element's sites, in the structure's order.", "The formation energy is relative to bcc Li, hcp Sc (ferromagnetic in r²SCAN, unlike the real metal; the moments lower that metal by about 40 meV per Sc atom) and orthorhombic S₈.", "Our list of phases has no other structure of this formula, so none was compared."], "values": {"formation_energy_eV_per_atom": -2.091, "energy_above_hull_meV_per_atom": 0, "cohesive_energy_eV_per_atom": 5.28, "band_gap_eV": 0.0, "states_at_fermi_level_per_eV_per_atom": 0.36, "unenhanced_sommerfeld_coefficient_mJ_per_K2_per_mol_of_atoms": 0.85, "density_g_per_cm3": 3.19, "volume_Å3_per_atom": 17.59, "magnetic_order": "none", "dimensions_of_bonding": 3, "is_polar": false, "nearest_neighbours_Å": {"Li–S": 2.58, "Sc–S": 2.6}, "neighbours": {"Li": "6 S (2 at 2.58 and 4 at 2.61 Å) [LiS₆ octahedron]", "Sc1": "6 S (4 at 2.60 and 2 at 2.61 Å) [ScS₆ octahedron]", "Sc2": "6 S at 2.60 Å [ScS₆ octahedron]", "S1": "4 Sc at 2.60 Å and 2 Li at 2.61 Å", "S2": "1 Li at 2.58 Å and 5 Sc (4 at 2.60 and 1 at 2.61 Å)"}, "shortest_distances_of_other_pairs_Å": {"Li–Li": 3.67, "Sc–Sc": 3.67, "Li–Sc": 3.68}, "lowest_mixture_of_other_formulas": [{"formula": "LiSc5S6", "space_group": "C2/m", "share_of_atoms": 0.6, "formation_energy_eV_per_atom": -2.105, "structure_is_from": "OQMD"}, {"formula": "Li3Sc5S8", "space_group": "R-3m", "share_of_atoms": 0.4, "formation_energy_eV_per_atom": -2.065, "structure_is_from": "Alexandria"}], "energy_above_that_mixture_meV_per_atom": -2}, "structure": {"cell": {"a": 7.379, "b": 10.392, "c": 3.67}, "sites": [["Li", "2a", 0, 0, 0], ["Sc", "2b", 0.5, 0, 0], ["Sc", "4f", 0.25, 0.25, 0.5], ["S", "4h", 0.2507, 0, 0.5], ["S", "4i", 0, 0.2487, 0]], "relaxed_in": "r²SCAN", "before_relaxation": {"source": "a calculated one from the Open Quantum Materials Database", "space_group": "Cmmm", "cell": {"a": 7.373, "b": 10.38, "c": 3.665}, "sites": [["Li", "2a", 0, 0, 0], ["Sc", "2b", 0.5, 0, 0], ["Sc", "4f", 0.25, 0.25, 0.5], ["S", "4h", 0.2497, 0, 0.5], ["S", "4i", 0, 0.2482, 0]]}}, "notes_on_the_results": {"notes": ["Through its 6 S, Li shares edges with 2 Li and 10 Sc, and corners with 6 Sc. Through its 6 S, Sc1 shares edges with 2 Li and 10 Sc, and corners with 6 Li. Through its 6 S, Sc2 shares edges with 4 Li and 8 Sc, and corners with 6 Sc (Sc–S–Sc 179 to 180°).", "The relaxed crystal is itself among the listed phases, one from OQMD.", "No lower state came from starting with parallel or opposed spins."]}, "run_times": {"relaxation_and_ground_state": ["The learned potential PET-MAD, first guess at the structure, which DFT may not use (8 atoms): 11 s on 4 vCPUs (Intel Xeon).", "r²SCAN single point, 13 runs: from 4 s (8 atoms, 54 k-points, spin-polarised) to 25 s (16 atoms, 128 k-points, spin-polarised, light settings) on 4 vCPUs, summing to 2.7 min.", "r²SCAN relaxation (8 atoms, 250 k-points, 5 steps): 8 s on 4 vCPUs (AMD EPYC 9R45).", "r²SCAN single point with band energies (8 atoms, 324 k-points, bands at 272 k-points): 18 s on 4 vCPUs (Intel Xeon Platinum 8488C).", "Together these used 13 vCPU-minutes."]}}